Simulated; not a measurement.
{"formula": "Ti3NiPt2GaAl2", "space_group": "Amm2", "property": "plasma frequency and Fermi velocity", "method": {"name": "r²SCAN", "program": "The DFT code and BoltzTraP2 26.3.1", "known_error": "In our tests on 28 metals, its plasma frequencies missed the measured ones by 13% in the median and were mostly too high, most of all in the magnets Fe and FeSn, at 1.7 and 2.6 times the measured."}, "notes": ["BoltzTraP2 interpolated the bands from 1162 irreducible k-points. The sums over the Fermi surface are at 300 K, without spin–orbit coupling. The plasma frequency is Drude's, unscreened. All electrons are taken to have one mean free path λ, which isn't calculated. Correlations that make electrons heavier are left out.", "These are the figures of the magnetic order that is given, and can change much with that order."], "caution": "Some of these results are doubtful; see the notes after them.", "values": {"plasma_frequency_eV": 2.69, "rms_fermi_velocity_1e5_m_per_s": 4.07, "resistivity_times_mean_free_path_1e-16_ohm_m2": 31.8, "lowest_plasma_frequency_eV": 0.87, "highest_plasma_frequency_eV": 4.48, "resistivity_times_mean_free_path_along_best_axis_1e-16_ohm_m2": 12.1, "resistivity_times_mean_free_path_along_worst_axis_1e-16_ohm_m2": 174, "spin_polarisation_of_current_percent": 5}, "structure": {"cell": {"a": 3.058, "b": 12.315, "c": 7.153}, "sites": [["Ti", "2a", 0, 0, 0], ["Ti", "4d", 0, 0.1883, 0.4234], ["Ni", "2a", 0, 0, 0.6128], ["Pt", "4e", 0.5, 0.1693, 0.1129], ["Ga", "2b", 0.5, 0, 0.3463], ["Al", "4e", 0.5, 0.1312, 0.7496]], "relaxed_in": "r²SCAN", "starting_structure": "a calculated one from the Open Quantum Materials Database"}, "ground_state": {"method": "r²SCAN", "program": "dft", "energy_above_hull_meV_per_atom": 13, "magnetic_order": "ferrimagnetic", "kind_of_order_is_decided_in_this_method": false}, "notes_on_the_results": {"notes": ["The plasma frequency is 4.48 eV along a, 0.91 along c and 0.87 along b, with a root mean square of 2.69.", "The resistivity times λ is 12.1 × 10⁻¹⁶ Ω m² along a, 162 along c and 174 along b, with a harmonic mean of 31.8.", "The mean plasma frequency is 1.95 eV for the majority spin and 1.85 eV for the minority spin, which add in squares. In these sums the two spins have 0.19 and 0.06 states per eV and atom, with root-mean-square velocities of 3.39 and 5.68 × 10⁵ m/s. With one relaxation time, the current's spin polarisation is 5%, in favour of the majority spin.", "Its free electrons move almost only along one direction. Such a metal often opens a gap by a Peierls distortion, which needs a larger cell or less symmetry than the relaxation allows.", "The remaining notes are on the crystal's structure and ground state.", "The magnetic order is undecided, since the lowest states are too close to rank with confidence. DFT often gives a metal weak moments that the real one lacks, so this one's may not be real."]}, "run_times": {"this_property": ["r²SCAN single point with band energies, 6 runs (9 atoms, 660 k-points, spin-polarised): from 41 s (bands at 160 k-points) to 60 s (bands at 426 k-points) on 16 vCPUs (AMD EPYC), summing to 5.4 min.", "BoltzTraP2, band interpolation and Boltzmann transport, 3 runs (9 atoms, 11 bands): from 7 s (160 irreducible k-points) to 18 s (1,162 irreducible k-points) on 4 vCPUs (AMD EPYC), summing to 33 s.", "Together these used 89 vCPU-minutes."]}}